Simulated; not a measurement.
{"formula": "C8H6Br2O2", "space_group": "P2_1/c", "property": "Bader charges", "method": {"name": "r²SCAN+rVV10, with Bader's analysis of the density", "program": "our DFT code", "known_error": "In our tests on over 100 crystals, our DFT code's and VASP's mean charges of an element differed by 0.01 e in the median, and by about 0.3 e at most, in perchlorates, where our DFT code's match a calculation with all the electrons."}, "notes": ["Sites are numbered by element in the order of the structure's list, and are given only where an element's atoms differ by 0.05 e or more.", "A Bader charge is not an oxidation state: in a salt it's usually smaller, and in an alloy it also counts how the atoms share the space.", "Our own script averages the atoms' charges, and gives any maximum of the density on a bond between two like atoms of a non-metal or metalloid to those atoms.", "The remaining notes are on the crystal's structure and ground state.", "In a crystal of molecules, the gap in r²SCAN+rVV10 was typically 35 to 45% narrower than by G₀W₀ in our tests."], "structure": {"cell": {"a": 4.836, "b": 25.358, "c": 8.155, "beta": 121.15}, "sites": [["C", "4e", 0.0233, 0.0799, 0.4422], ["C", "4e", 0.0447, 0.6553, 0.2538], ["C", "4e", 0.0759, 0.6318, 0.1108], ["C", "4e", 0.0811, 0.1281, 0.151], ["C", "4e", 0.0987, 0.1555, 0.9945], ["C", "4e", 0.1475, 0.052, 0.3486], ["C", "4e", 0.1761, 0.075, 0.2018], ["C", "4e", 0.309, 0.0422, 0.1083], ["H", "4e", 0.006, 0.0618, 0.5569], ["H", "4e", 0.1183, 0.6959, 0.2923], ["H", "4e", 0.1751, 0.6542, 0.0399], ["H", "4e", 0.2261, 0.0117, 0.3886], ["H", "4e", 0.2688, 0.1386, 0.9613], ["H", "4e", 0.4968, 0.5249, 0.6164], ["O", "4e", 0.3324, 0.0573, 0.9721], ["O", "4e", 0.3999, 0.5052, 0.6828], ["Br", "4e", 0.2159, 0.2298, 0.0487], ["Br", "4e", 0.3254, 0.6473, 0.744]], "relaxed_in": "r²SCAN+rVV10", "starting_structure": "a measured one from the Crystallography Open Database"}, "values": {"mean_charges_e": {"C": 0.19, "H": 0.2, "O": -1.24, "Br": -0.09}, "charges_of_unlike_sites_e": {"C1": -0.02, "C2": -0.02, "C3": -0.04, "C4": 0.01, "C5": -0.04, "C6": -0.02, "C7": -0.01, "C8": 1.65, "H1": 0.07, "H2": 0.1, "H3": 0.09, "H4": 0.09, "H5": 0.18, "H6": 0.66}, "mean_basin_volumes_Å3": {"C": 9.4, "H": 5.2, "O": 16.1, "Br": 36.8}}, "ground_state": {"method": "r²SCAN+rVV10", "program": "our DFT code", "energy_above_hull_meV_per_atom": 226, "magnetic_order": "none"}, "notes_on_the_results": {"notes": ["The remaining notes are on the crystal's structure and ground state.", "Its volume ends 6% smaller than in the measured structure from which it began. The calculation leaves out thermal and zero-point expansion."]}, "run_times": {"this_property": ["Our DFT code, r²SCAN+rVV10 single point with Bader charges (72 atoms, 48 k-points): 26 s on 16 vCPUs (AMD EPYC)."]}}